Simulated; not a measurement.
{"formula": "Sr4Sb2S", "space_group": "Cmce", "property": "band gap", "method": {"name": "HSE06, without phonons or spin–orbit coupling, but for the values that name the coupling", "program": "dft", "known_error": "In our tests on 150 semiconductors to which it gave 1 to 4 eV, HSE06 missed the measured gap by 0.3 eV on average, and was up to about 1 eV too narrow in ionic ones."}, "notes": ["The change that spin–orbit coupling makes to the gap is from HSE06 made self-consistent with it.", "In our tests on 16 gaps under 4 eV, HSE06 with the coupling was 0.2 eV narrower than measured on average, and it can be 1 eV narrower in an ionic crystal.", "Coordinates of k are in the reciprocal axes of the conventional cell."], "values": {"band_gap_eV": 1.62, "gap_type": "direct", "valence_top_at": "Γ", "conduction_bottom_at": "Γ", "least_direct_gap_eV": 1.62, "band_gap_with_spin_orbit_eV": 1.48, "least_direct_gap_with_spin_orbit_eV": 1.48}, "structure": {"cell": {"a": 7.477, "b": 16.619, "c": 8.2}, "sites": [["Sr", "8e", 0.25, 0.022, 0.25], ["Sr", "8f", 0, 0.1793, 0.9169], ["Sb", "8f", 0, 0.1322, 0.528], ["S", "4a", 0, 0, 0]], "relaxed_in": "r²SCAN+rVV10", "starting_structure": "a calculated one from the Alexandria database"}, "ground_state": {"method": "r²SCAN+rVV10", "program": "dft", "energy_above_hull_meV_per_atom": 78, "band_gap_eV": 1.37, "band_gap_with_spin_orbit_eV": 1.25, "magnetic_order": "none"}, "notes_on_the_results": {"notes": ["The conduction bands are as low at the zone-boundary point k = (0, 1, 0), to within 0.01 eV."]}, "run_times": {"this_property": ["HSE06 single point with band energies (14 atoms, 36 k-points, bands at 4 k-points): 24 s on 32 vCPUs (AMD EPYC).", "HSE06 single point with band energies (14 atoms, 6 k-points, bands at 1 k-point): 12 s on 16 vCPUs (AMD EPYC).", "HSE06+SOC single point with band energies (14 atoms, 6 k-points, bands at 1 k-point): 30 s on 32 vCPUs (AMD EPYC).", "Together these used 32 vCPU-minutes."]}}